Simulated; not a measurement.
{"formula": "Rb2NaNp3S8", "space_group": "Pc", "property": "magnetic ground state among collinear orders", "method": {"name": "r²SCAN+rVV10", "program": "dft", "known_error": "On compounds of Ce, Yb and the actinides in our tests, it told rightly whether a magnet has a net moment or is an antiferromagnet in 29 of 41, and gave moments to 30 of 43 that have no magnetic order."}, "notes": ["The moments are spins alone, and a site's is that within a sphere whose radius is about 0.4 of its atom's shortest bond.", "A label such as Np2 counts that element's sites, in the structure's order.", "The values with spin–orbit coupling rest on a further run, with no atom moved and the spins started along c. All the others leave it out. A small change in an actinide's spin doesn't show that the coupling matters little.", "A partly filled 5f shell has several states in r²SCAN, and a calculation can end in one that is up to 0.1 eV per atom above the lowest, with another gap and another ranking of the magnetic orders. An order of the 5f electrons can distort a crystal far more here than it really does: in our tests it strained a cubic one by 3.5%.", "The moments on neptunium are the spins alone, without the orbital moment, which opposes the spin and is usually as large or larger. The real moments on neptunium, and their order, may be quite different, or they may vanish.", "r²SCAN puts the filled 5f levels of neptunium too high and the empty ones too low, so the real gap may be much wider than r²SCAN's."], "caution": "Some of these results are doubtful; see the notes after them.", "values": {"magnetic_order": "ferromagnetic", "kind_of_order_is_decided_in_this_method": false, "net_moment_μB_per_formula_unit": 8.0, "magnetisation_T": 0.22, "site_moments_μB": {"Np2": 2.9, "Np3": 2.46, "Np1": 2.91, "S8": -0.08, "S1": -0.09, "S2": -0.09, "S3": -0.12, "S4": -0.13, "S7": -0.09, "S6": -0.13, "S5": -0.16}, "with_spin_orbit": {"sizes_of_spin_moments_μB": {"Np": {"from": 2.28, "to": 2.74}, "S": 0.1}, "net_spin_moment_μB_per_formula_unit": 7.64}, "without_it_on_the_same_k_points": {"sizes_of_spin_moments_μB": {"Np": {"from": 2.46, "to": 2.91}, "S": 0.11}, "net_spin_moment_μB_per_formula_unit": 8.0}}, "structure": {"cell": {"a": 8.088, "b": 8.027, "c": 13.892, "beta": 106.55}, "sites": [["Rb", "2a", 0, 0.2484, 0], ["Rb", "2a", 0.0046, 0.2514, 0.3394], ["Na", "2a", 0.5117, 0.2517, 0.421], ["Np", "2a", 0.4887, 0.2476, 0.9145], ["Np", "2a", 0.4963, 0.0031, 0.6671], ["Np", "2a", 0.4965, 0.4982, 0.6673], ["S", "2a", 0.3092, 0.2532, 0.7173], ["S", "2a", 0.3128, 0.0086, 0.9742], ["S", "2a", 0.3148, 0.4877, 0.978], ["S", "2a", 0.3175, 0.2574, 0.2105], ["S", "2a", 0.6783, 0.2597, 0.6295], ["S", "2a", 0.6781, 0.4815, 0.8555], ["S", "2a", 0.6795, 0.0149, 0.8588], ["S", "2a", 0.6809, 0.2516, 0.1141]], "relaxed_in": "r²SCAN+rVV10", "starting_structure": "a calculated one from the Alexandria database"}, "ground_state": {"method": "r²SCAN+rVV10", "program": "dft", "energy_above_hull_meV_per_atom": 83}, "notes_on_the_results": {"notes": ["By their coarse meshes of k-points, the list's energies can be several meV off.", "The runs in the list of orders had another structure, spin state or filling of the orbitals than the ground state, so their energies don't measure the coupling of its spins.", "The crystal's relaxation began in space group R3m with 14 atoms in the primitive cell, and didn't keep that symmetry.", "The magnetic order is undecided, since an order that lay near or below parallel spins in rougher runs has no final run on this structure. The values are for the lowest that has one.", "This is the lowest state found from 13 collinear starts. The list's distances and energies, per Np, are from rougher runs with fewer k-points, on one structure from earlier in the search, far from the final one. With the two compared states relaxed and with the full k-points, the best other state (spins opposed in 2/3 of the pairs at 3.99 Å, 2/3 at 4.03 Å and 1/3 at 8.42 Å) lies 40 meV per Np higher. The list leaves out further states, from +14.7 up. In the list, the states at 0, +0.3 and +8.2 are metals.", "Parallel spins gain 130 meV per Np by a distortion that changes the crystal's symmetry, to which an opposed order led. Much of that gain may come from another filling of the f orbitals, and not from the atoms' moves.", "Another order, which lay 0.3 meV per Np above parallel spins in the rougher runs, has no final run on this state's structure. So their lead may be smaller."]}}